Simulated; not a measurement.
{"formula": "TlPHS3", "space_group": "C2/m", "property": "effective masses", "method": {"name": "r²SCAN without spin–orbit coupling or phonons, as the bare bands' conductivity masses, averaged over each edge's carriers at 300 K", "program": "The DFT code and BoltzTraP2 26.3.1", "known_error": "In our tests against HSE06 with spin–orbit coupling, r²SCAN's mean masses were 8% off for the electrons of 12 semiconductors and 13% off for the holes of nine, which were mostly too light."}, "notes": ["A carrier's mass is the harmonic mean over directions.", "The distance to the next band is the least at one k-point, among the states within 0.1 eV of the edge.", "Spin–orbit coupling on its heavy atoms can change the masses markedly.", "Coordinates of k are in the reciprocal axes of the conventional cell.", "The remaining notes are on the crystal's structure and ground state.", "The gap in r²SCAN is typically 20 to 30% too narrow, by our tests."], "caution": "Some of these results are doubtful; see the notes after them.", "values": {"electron_mass_mₑ": 0.47, "electron_masses_by_direction_mₑ": {"along b": 0.31, "along a": 0.37, "normal to the ab plane": 1.9}, "electron_density_of_states_mass_mₑ": 0.58, "effective_density_of_conduction_states_at_300_K_per_cm3": 1.1e+19, "conduction_bottom_at": "Γ", "distance_to_the_next_conduction_band_eV": 0.24, "hole_mass_mₑ": 1.1, "hole_masses_by_direction_mₑ": {"at 20° from the normal to the ab plane": 0.82, "at 20° from a": 1.3, "along b": 1.4}, "hole_density_of_states_mass_mₑ": 2.4, "effective_density_of_valence_states_at_300_K_per_cm3": 9.4e+19, "valence_top_at": "zone-boundary point k = (0, 0, 0.5)", "distance_to_the_next_valence_band_eV": 0.0}, "structure": {"cell": {"a": 12.066, "b": 7.003, "c": 6.613, "beta": 105.9}, "sites": [["Tl", "4i", 0.2075, 0, 0.7043], ["P", "4i", 0.4722, 0, 0.3224], ["H", "4g", 0, 0.2699, 0], ["S", "4i", 0.3016, 0, 0.2188], ["S", "8j", 0.0512, 0.2578, 0.2563]], "relaxed_in": "r²SCAN", "starting_structure": "a calculated one from the Alexandria database"}, "ground_state": {"method": "r²SCAN", "program": "dft", "energy_above_hull_meV_per_atom": 9, "magnetic_order": "none"}, "notes_on_the_results": {"notes": ["HSE06 puts the valence top near k = (0, 0.25, 0.5), so the holes' masses may differ from these."]}, "run_times": {"this_property": ["r²SCAN single point with band energies, 5 runs (12 atoms, 48 k-points): from 10 s (bands at 67 k-points) to 17 s (bands at 320 k-points) on 16 vCPUs (Intel Xeon), summing to 61 s.", "BoltzTraP2, band interpolation and Boltzmann transport (12 atoms, 5 bands, 582 irreducible k-points): 4 s on 4 vCPUs (AMD EPYC).", "Together these used 17 vCPU-minutes."]}}